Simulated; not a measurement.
{"film": "amorphous In–Sn–Zn oxide (In:Sn:Zn = 3:1:2)", "defect": "one added H", "series": "Added H atoms in amorphous In–Sn–Zn oxide (In:Sn:Zn = 3:1:2), from site to site", "method": "Plane-wave PAW DFT in our DFT code, at the one k-point (¼, ¼, ¼) and at the film's own fixed lattice. r²SCAN found the structures, with the middle of a smooth cutoff at 330 eV in the searches and then at 540 eV. HSE06, DD-PBE0 and HISS are single points at those structures, at 510 eV. DD-PBE0 has 1/ε∞ = 0.251 of exact exchange, by the film's calculated ε∞, and HISS is a double range-separated hybrid. An even number of electrons was relaxed without spin, and then tested for a lower magnetic state in r²SCAN, but in the hybrids only at saddles with a narrow gap. \"HSE06, relaxed\" is no single point, but has each structure converged again in HSE06. At each charge DFT relaxed starting structures about the site, and for a full shell that stayed there a learned potential proposed more. The lowest form at the site was taken, which needn't be the lowest in the cell. Where hops were searched, it then settled, step by step, into any lower minimum that it reaches with its electrons kept, either over less than 0.2 eV or, if that minimum is no hop away, by a way no higher than its lowest hop. Values are for the settled form unless they say otherwise. H was searched throughout one sphere, of radius 3.5 Å about an O, so its forms lie at different places. At +1 it's a hydroxyl. At −1 it was searched as H⁻ on metal, and separately as a hydroxyl beside two electrons that metals trap within 4.2 Å of the H, and a level takes the lower of those in each method unless it says otherwise. That second search mostly began by drawing two metals together as the O between them made way, or by making room for a lone pair on any Sn, Sb or Ge. It had no learned potential, hops or settling, so how fast its form arises is unknown, and charge 0 wasn't started from it. A hop moves an O or H by over 1.5 Å to another site, or changes what an H is bonded to. It keeps any trapped electrons at every minimum and saddle on its way, and in r²SCAN has a barrier back of at least 0.15 eV. Its barrier is r²SCAN's highest saddle over the start, with no zero-point energy or correction for images. Where it has several, those within 0.1 eV of that one were tested too, and some lower ones, as where its prefactor is large. Its rate adds the waiting time over any of them that lengthens the wait by a quarter or more in some method. An untested one may still be the slowest. A rate is along that one way, and counts no time in any minimum but the start. A hop's end may fall further. A single hop may be undone, so these aren't the activation energies of diffusion. Climbing-image nudged elastic bands (NEBs) ran towards the likeliest neighbouring minima. A saddle was sought at each hump, and any that converged was relaxed down both sides, until saddles, or NEBs with no hump, joined the two ends, or a few rounds had run. The lowest hops found are given, with each sort of end in turn. Rates are from harmonic transition-state theory with quantum modes and no thermal expansion, times Skodje and Truhlar's tunnelling factor for a parabolic barrier. A prefactor is one saddle's rate divided by exp(−barrier/kT), so it includes the zero-point energy, which the barrier leaves out. Every method's rate has r²SCAN's prefactor, in which any other mode within 15 cm⁻¹ of zero counts as 15. The modes are the whole cell's, at the lower cutoff. Structures and charges are r²SCAN's. A metal counts as bonded to O and to H within 2.65 and 2.45 Å for In, 2.6 and 2.35 Å for Sn and 2.5 and 2.25 Å for Zn. A bond to O is broken or made if it passes that by 0.15 Å on both sides. Coordinates are in Å from the O, the vacant site, the H or the middle of two H.", "film's_making": "The film is modelled by 6 cubic and periodic cells of 145 atoms, with no surface and no hydrogen of their own. They're fully oxidised (In at +3, Sn at +4, Zn at +2), so no cation dopes them, and they have no carriers. A learned potential cooled each from a melt, at 30 K/ps from 1,900 to 700 K, at no pressure. Its cations began mixed at random, and cells so small can't show whether they would separate. r²SCAN relaxed the cells to zero pressure, though a cube keeps a shear stress, mostly of 1 to 2 GPa, and aged them: it put a vacancy (neutral, and +2) or a proton at each O, or a hydride beside each metal atom, relaxed, undid that and relaxed again, and kept forms that were over 0.04 eV lower with no O–O or metal–metal bond. A wider search can still find lower ones. A sputtered or ALD film isn't made so, and its structure may differ.", "known_errors": "A random sample of defects was repeated, across some tens of amorphous oxides of In or Sn with various other cations. At the same structures, 55 r²SCAN barriers differed in VASP by 0.04 eV (root mean square; 5% of their mean). Against the RPA at the same structures, 227 barriers differed by 14% of their mean in r²SCAN, 8% in HSE06, 7% in DD-PBE0 and 18% in HISS (root mean squares). On average r²SCAN's were 7% lower, and HISS's 7% higher. The following tests are of the same methods in amorphous In–Ga–Zn oxides, and not in this film. At 34 sites r²SCAN's search was repeated with twice the effort and another seed. Of their 50 lowest barriers, 37 stayed within 0.05 eV. The rest moved by a median of 24%, and three several-fold, mostly as the defect began in another form. At the full cutoff and with opposite finite differences, 12 hops' r²SCAN prefactors moved by 0.08 of a decade (root mean square; 20%), but the harmonic approximation itself wasn't tested. Converged again in cells eight times as large, in r²SCAN at the lower cutoff, 61 barriers moved by 0.10 eV (root mean square; 12% of their mean), and most where the defect rearranges the film widely. Nine more had saddles whose filled level lay over r²SCAN's conduction edge or within 0.3 eV of it, and at least four of those ionised. Even with their electrons kept at the defect, the nine fell by 25% on average (17% in HSE06 at those structures), and two by over 75%. ", "lab_check": "Nothing that this method gives for defects in this film has been checked against measurements. Against six measured amorphous oxides with Sn or Mg, HSE06's gaps were on average 31% too narrow, and HISS's and DD-PBE0's 12 and 15% off (root mean squares). What follows is of the same method in oxides of In, Ga and Zn alone. We found no measurement of single hops in a film, or of H⁻'s, so only H⁺'s long-range diffusion was tested. For H⁺ in crystalline In₂O₃, HSE06's diffusivity at 450 °C was 6 times the measured one, within our bar of 30 times, but its activation energy was 44% (0.21 eV) too high, which misses our bar of 25%. In amorphous InGaZnO₄, HSE06's diffusivity (a geometric mean of eight cells) was off from four measured ones by a factor of 12 (from the logarithms' root mean square), within the bar of 30, being about 12 times too low at 100 °C and 19 times too high at 400. Its activation energy was 54% (0.44 eV) over the slope through those four, which misses the bar of 25%, and the other methods' were 46 to 68% over. The search was widened after the first comparison, in which HSE06 had a factor of 14 and 61%. The four are from one study, by way of a later paper's figure, of films rich in H whose ratio we took to be 1:1:1, and don't lie on one line: deuterium's slope up to 200 °C is 0.89 eV, and H's from 300 °C is 1.29. In crystalline ZnO, where we set no bar as measured slopes disagree, HSE06's diffusivity at 300 °C was about 85 times two measured ones, which traps may lower. Models of films' anneals and transistors' drift that were built on like calculations have missed their tests against measurements.", "cell": {"atoms": "In30 Sn10 Zn20 O85", "side_Å": 12.26, "film's_density_g/cm³": 6.55}, "site": "cell 1, site 123, an O that was chosen at random, apart from its cell's others", "charges": [{"charge": "+1", "start": {"hydrogen_is": "a hydroxyl", "hydrogen": [{"nearest_O_Å": 0.991, "next_O_Å": 1.61, "between_those_O_Å": 2.58, "nearest_O's_metals": "In at 2.15 Å (6 O), In at 2.22 Å (5 O)", "Bader_charge_e": 0.61}]}, "search": "16 relaxations at neighbouring places, 35 NEBs and 37 saddles", "hops": [{"hop": "the proton moves to another O", "saddles_on_the_way": 2, "at_the_highest": "H turns on its O", "H_moves_Å": [3.47], "film's_change": {"furthest_move": "Zn by 1.15 Å", "move_over_0.5_Å": "1 Zn, 1 O and 1 In", "bonds_broken": "1 In–O and 2 Zn–O", "bonds_made": "1 In–O and 3 Zn–O"}, "saddle": {"its_unstable_mode_moves_most": "H", "hydrogen": [{"nearest_O_Å": 0.971, "next_O_Å": 1.95, "between_those_O_Å": 2.61, "nearest_O's_metals": "Zn at 1.99 Å (5 O), In at 2.15 Å (5 O), Zn at 2.23 Å (5 O)", "Bader_charge_e": 0.57}], "atoms_within_3.5_Å_of_the_moving_H_xyz": "H 0.00 0.00 0.00; O -0.12 0.72 -0.64; O -1.21 -1.52 0.15; Zn -2.05 0.48 0.42; In 0.31 -0.30 -2.48; O -1.31 0.29 2.22; In 1.64 -2.01 0.17; Zn -0.11 2.65 -0.18; Zn 0.61 0.36 2.63; O 0.92 -1.51 2.17; O 2.86 -0.27 0.36; O 1.49 -1.84 -1.85; In -1.18 -2.09 2.18; O -2.16 2.57 -0.69; O 2.05 0.97 -2.59", "imaginary_wavenumber_cm⁻¹": 277}, "end": {"hydrogen_is": "a hydroxyl", "hydrogen": [{"nearest_O_Å": 1.006, "next_O_Å": 1.71, "between_those_O_Å": 2.69, "nearest_O's_metals": "Zn at 2.00 Å (5 O), Zn at 2.04 Å (4 O), In at 2.19 Å (5 O)", "Bader_charge_e": 0.6}]}, "end_over_the_start_eV": {"r²SCAN": 0.53, "HSE06": 0.49, "DD-PBE0": 0.49, "HISS": 0.37, "HSE06, relaxed": 0.5}, "barrier_eV": {"r²SCAN": 0.9, "HSE06": 0.91, "DD-PBE0": 0.91, "HISS": 0.9, "HSE06, relaxed": 0.91}, "barrier's_range_across_methods": {"eV": 0.02, "percent_of_their_mean": 2}, "zero-point_change_eV": -0.01, "rates": {"100 °C": {"prefactor_THz": 8.4, "log10_of_the_rate_per_second": {"r²SCAN": 0.8, "HSE06": 0.6, "DD-PBE0": 0.6, "HISS": 0.7, "HSE06, relaxed": 0.6}, "range_in_decades": 0.2, "H's_rate_over_D's": 1.2}, "250 °C": {"prefactor_THz": 9.2, "log10_of_the_rate_per_second": {"r²SCAN": 4.3, "HSE06": 4.2, "DD-PBE0": 4.2, "HISS": 4.3, "HSE06, relaxed": 4.2}, "range_in_decades": 0.2, "H's_rate_over_D's": 1.2}, "400 °C": {"prefactor_THz": 9.8, "log10_of_the_rate_per_second": {"r²SCAN": 6.3, "HSE06": 6.2, "DD-PBE0": 6.2, "HISS": 6.2, "HSE06, relaxed": 6.2}, "range_in_decades": 0.1, "H's_rate_over_D's": 1.2}}}, {"hop": "the proton moves to another O", "saddles_on_the_way": 1, "H_moves_Å": [2.72], "film's_change": {"furthest_move": "Zn by 1.13 Å", "move_over_0.5_Å": "2 Zn and 1 In", "bonds_broken": "2 Zn–O", "bonds_made": "1 In–O and 1 Zn–O"}, "saddle": {"its_unstable_mode_moves_most": "H", "hydrogen": [{"nearest_O_Å": 0.972, "next_O_Å": 1.81, "between_those_O_Å": 2.63, "nearest_O's_metals": "Sn at 2.04 Å (6 O), In at 2.10 Å (5 O)", "Bader_charge_e": 0.61}], "atoms_within_3.5_Å_of_the_moving_H_xyz": "H 0.00 0.00 0.00; O 0.02 -0.96 0.15; O 0.80 1.27 -1.01; O -1.48 1.25 0.94; In 0.97 1.83 0.97; Sn -1.00 -1.65 -1.48; In -0.05 -2.04 1.94; O 2.37 0.22 1.71; O -1.25 -0.08 -2.77; O -2.86 -1.17 -0.47; O 0.74 -2.59 -1.99; In 2.46 0.88 -2.17; In -0.13 2.99 -1.74", "imaginary_wavenumber_cm⁻¹": 588}, "end": {"hydrogen_is": "a hydroxyl", "hydrogen": [{"nearest_O_Å": 0.971, "next_O_Å": 2.29, "between_those_O_Å": 2.75, "nearest_O's_metals": "Sn at 2.14 Å (6 O), In at 2.16 Å (5 O), In at 2.51 Å (7 O)", "Bader_charge_e": 0.59}]}, "end_over_the_start_eV": {"r²SCAN": 0.65, "HSE06": 0.68, "DD-PBE0": 0.68, "HISS": 0.63, "HSE06, relaxed": 0.69}, "barrier_eV": {"r²SCAN": 0.97, "HSE06": 0.93, "DD-PBE0": 0.93, "HISS": 0.82, "HSE06, relaxed": 0.94}, "barrier's_range_across_methods": {"eV": 0.15, "percent_of_their_mean": 16}, "zero-point_change_eV": 0.04, "rates": {"100 °C": {"prefactor_THz": 0.59, "log10_of_the_rate_per_second": {"r²SCAN": -1.3, "HSE06": -0.8, "DD-PBE0": -0.8, "HISS": 0.7, "HSE06, relaxed": -0.9}, "range_in_decades": 2.0, "H's_rate_over_D's": 1.5}, "250 °C": {"prefactor_THz": 0.72, "log10_of_the_rate_per_second": {"r²SCAN": 2.5, "HSE06": 2.9, "DD-PBE0": 2.9, "HISS": 4.0, "HSE06, relaxed": 2.8}, "range_in_decades": 1.5, "H's_rate_over_D's": 1.4}, "400 °C": {"prefactor_THz": 0.81, "log10_of_the_rate_per_second": {"r²SCAN": 4.7, "HSE06": 5.0, "DD-PBE0": 4.9, "HISS": 5.8, "HSE06, relaxed": 4.9}, "range_in_decades": 1.1, "H's_rate_over_D's": 1.3}}}, {"hop": "the proton moves to another O", "saddles_on_the_way": 2, "H_moves_Å": [2.63], "film's_change": {"furthest_move": "Zn by 1.04 Å", "move_over_0.5_Å": "2 Zn and 1 In", "bonds_broken": "2 Zn–O", "bonds_made": "1 In–O and 2 Zn–O"}, "saddle": {"its_unstable_mode_moves_most": "H", "hydrogen": [{"nearest_O_Å": 1.062, "next_O_Å": 1.4, "between_those_O_Å": 2.44, "nearest_O's_metals": "In at 2.13 Å (4 O), In at 2.13 Å (6 O), In at 2.16 Å (5 O)", "Bader_charge_e": 0.63}], "atoms_within_3.5_Å_of_the_moving_H_xyz": "H 0.00 0.00 0.00; O 0.34 0.94 -0.35; O -0.43 -1.08 0.77; In 0.19 1.46 1.72; Sn -1.60 -1.82 -0.68; In 2.07 0.63 -1.56; O -1.85 -0.23 -1.98; O -2.06 1.01 1.73; In -0.76 2.66 -1.06; O 1.76 -0.02 2.43; O 0.00 -2.96 -1.34; O 1.25 -0.60 -2.94; O 3.31 -0.17 -0.19; In -0.67 -2.20 2.50", "imaginary_wavenumber_cm⁻¹": 40}, "end": {"hydrogen_is": "a hydroxyl", "hydrogen": [{"nearest_O_Å": 1.038, "next_O_Å": 1.51, "between_those_O_Å": 2.55, "nearest_O's_metals": "In at 2.14 Å (6 O), In at 2.17 Å (4 O), In at 2.17 Å (5 O)", "Bader_charge_e": 0.62}]}, "end_over_the_start_eV": {"r²SCAN": 0.66, "HSE06": 0.66, "DD-PBE0": 0.66, "HISS": 0.62, "HSE06, relaxed": 0.68}, "barrier_eV": {"r²SCAN": 1.01, "HSE06": 0.99, "DD-PBE0": 1.0, "HISS": 0.91, "HSE06, relaxed": 1.0}, "barrier's_range_across_methods": {"eV": 0.1, "percent_of_their_mean": 10}, "zero-point_change_eV": 0.0, "rates": {"100 °C": {"prefactor_THz": 0.13, "log10_of_the_rate_per_second": {"r²SCAN": -2.6, "HSE06": -2.3, "DD-PBE0": -2.4, "HISS": -1.2, "HSE06, relaxed": -2.5}, "range_in_decades": 1.4, "H's_rate_over_D's": 1.6}, "250 °C": {"prefactor_THz": 0.097, "log10_of_the_rate_per_second": {"r²SCAN": 1.2, "HSE06": 1.4, "DD-PBE0": 1.4, "HISS": 2.2, "HSE06, relaxed": 1.3}, "range_in_decades": 1.0, "H's_rate_over_D's": 1.4}, "400 °C": {"prefactor_THz": 0.081, "log10_of_the_rate_per_second": {"r²SCAN": 3.3, "HSE06": 3.5, "DD-PBE0": 3.4, "HISS": 4.1, "HSE06, relaxed": 3.4}, "range_in_decades": 0.8, "H's_rate_over_D's": 1.3}}}]}, {"charge": "−1", "start": {"hydrogen_is": "H on metal", "hydrogen": [{"nearest_O_Å": 2.492, "its_metals": "Zn at 1.58 Å (3 O), In at 1.96 Å (4 O)", "Bader_charge_e": -0.41}]}, "search": "22 relaxations at neighbouring places, 13 NEBs and 22 saddles", "ionising": "It can give electrons to the conduction band, as it becomes a hydroxyl. In r²SCAN the lowest such way found has its top 0.79 eV over the start. That is only an upper bound, and has no rate, since the band lies well over its true edge at this k-point.", "hops": [{"hop": "H moves among the metals", "saddles_on_the_way": 1, "H_moves_Å": [3.14], "film's_change": {"furthest_move": "O by 1.32 Å", "move_over_0.5_Å": "3 O", "bonds_broken": "2 In–O and 1 Zn–O", "bonds_made": "2 In–O and 1 Zn–O"}, "saddle": {"its_unstable_mode_moves_most": "H", "hydrogen": [{"nearest_O_Å": 2.345, "its_metals": "In at 1.99 Å (5 O), Zn at 2.12 Å (4 O), In at 2.31 Å (5 O)", "Bader_charge_e": -0.46}], "atoms_within_3.5_Å_of_the_moving_H_xyz": "H 0.00 0.00 0.00; In 1.11 -0.83 1.42; Zn 1.30 0.06 -1.68; In -2.09 0.03 1.00; O -1.08 -1.75 1.12; O 2.44 -0.02 -0.02; O -2.06 1.39 -0.54; O 0.73 2.27 0.90; In -1.10 -2.06 -1.20; O 0.92 -1.95 -1.53; O -1.21 -0.27 -2.76; In -0.75 3.07 -0.29; O 0.62 0.53 3.10; O 1.81 2.10 -1.78; In 2.74 2.02 0.31; O -3.15 -1.17 -0.87; O -1.87 1.27 2.64", "imaginary_wavenumber_cm⁻¹": 124}, "end": {"hydrogen_is": "H on metal", "hydrogen": [{"nearest_O_Å": 2.422, "its_metals": "In at 1.81 Å (4 O), In at 1.96 Å (4 O)", "Bader_charge_e": -0.43}]}, "end_over_the_start_eV": {"r²SCAN": 0.36, "HSE06": 0.4, "DD-PBE0": 0.4, "HISS": 0.49, "HSE06, relaxed": 0.38}, "barrier_eV": {"r²SCAN": 0.79, "HSE06": 0.87, "DD-PBE0": 0.87, "HISS": 1.05, "HSE06, relaxed": 0.87}, "barrier's_range_across_methods": {"eV": 0.26, "percent_of_their_mean": 29}, "zero-point_change_eV": -0.11, "rates": {"100 °C": {"prefactor_THz": 1000.0, "log10_of_the_rate_per_second": {"r²SCAN": 4.3, "HSE06": 3.2, "DD-PBE0": 3.2, "HISS": 0.8, "HSE06, relaxed": 3.2}, "range_in_decades": 3.5, "H's_rate_over_D's": 1.5}, "250 °C": {"prefactor_THz": 580.0, "log10_of_the_rate_per_second": {"r²SCAN": 7.1, "HSE06": 6.4, "DD-PBE0": 6.3, "HISS": 4.7, "HSE06, relaxed": 6.4}, "range_in_decades": 2.5, "H's_rate_over_D's": 1.3}, "400 °C": {"prefactor_THz": 450.0, "log10_of_the_rate_per_second": {"r²SCAN": 8.7, "HSE06": 8.1, "DD-PBE0": 8.1, "HISS": 6.8, "HSE06, relaxed": 8.1}, "range_in_decades": 1.9, "H's_rate_over_D's": 1.2}}}, {"hop": "H moves among the metals", "saddles_on_the_way": 1, "H_moves_Å": [3.83], "film's_change": {"furthest_move": "O by 0.79 Å", "move_over_0.5_Å": "1 O", "bonds_broken": "1 In–O", "bonds_made": "1 In–O and 1 Zn–O"}, "saddle": {"its_unstable_mode_moves_most": "H", "hydrogen": [{"nearest_O_Å": 2.016, "its_metals": "In at 1.80 Å (4 O), In at 1.85 Å (5 O)", "Bader_charge_e": -0.38}], "atoms_within_3.5_Å_of_the_moving_H_xyz": "H 0.00 0.00 0.00; In 0.07 0.36 -1.76; In -1.44 0.59 1.01; O 1.77 -0.55 -0.79; O 0.16 -0.48 2.16; O -1.90 0.82 -1.02; In 2.18 -0.44 1.42; O -2.40 -1.30 0.74; O -0.30 2.52 1.31; Zn 1.34 -2.49 -0.72; O 2.02 -2.54 1.16", "imaginary_wavenumber_cm⁻¹": 512}, "end": {"hydrogen_is": "H on metal", "hydrogen": [{"nearest_O_Å": 2.475, "its_metals": "In at 1.98 Å (4 O), In at 1.98 Å (5 O)", "Bader_charge_e": -0.46}]}, "end_over_the_start_eV": {"r²SCAN": 0.36, "HSE06": 0.36, "DD-PBE0": 0.37, "HISS": 0.45, "HSE06, relaxed": 0.37}, "barrier_eV": {"r²SCAN": 1.62, "HSE06": 1.64, "DD-PBE0": 1.65, "HISS": 1.79, "HSE06, relaxed": 1.64}, "barrier's_range_across_methods": {"eV": 0.17, "percent_of_their_mean": 10}, "zero-point_change_eV": -0.04, "rates": {"100 °C": {"prefactor_THz": 120.0, "log10_of_the_rate_per_second": {"HSE06": -8.1, "DD-PBE0": -8.3, "HISS": -10.2, "HSE06, relaxed": -8.0}, "range_in_decades": 2.1, "H's_rate_over_D's": 1.5}, "250 °C": {"prefactor_THz": 100.0, "log10_of_the_rate_per_second": {"HSE06": -1.8, "DD-PBE0": -1.9, "HISS": -3.3, "HSE06, relaxed": -1.7}, "range_in_decades": 1.5, "H's_rate_over_D's": 1.4}, "400 °C": {"prefactor_THz": 100.0, "log10_of_the_rate_per_second": {"HSE06": 1.7, "DD-PBE0": 1.6, "HISS": 0.6, "HSE06, relaxed": 1.8}, "range_in_decades": 1.2, "H's_rate_over_D's": 1.4}}, "notes": ["At the saddle, in r²SCAN, the highest filled level lies over the conduction edge or within 0.3 eV of it, so in a larger cell the band may take its electrons."]}]}], "note_on_the_runs": "A run of rough relaxations has up to four, with the time of all and the steps of the longest.", "run_times": ["rough r²SCAN relaxations of a search, in our DFT code, 10 runs (146 atoms): 122 to 1,866 s each on 4 vCPUs (AMD EPYC, Intel Xeon).", "rough r²SCAN bands, with their saddles and descents, in our DFT code, 48 runs (146 atoms): 126 to 2,762 s each on 4 vCPUs (AMD EPYC, Intel Xeon).", "r²SCAN saddle search and single point, in our DFT code, 6 runs (146 atoms): 198 to 882 s each on 8 vCPUs (AMD EPYC, Intel Xeon).", "single points in HSE06, DD-PBE0, HISS, with the search for lower states, in our DFT code, 10 runs (146 atoms): 36 to 107 s each on one H100.", "HSE06 saddle search and single point, in our DFT code, 5 runs (146 atoms): 26 to 52 s each on one H100.", "r²SCAN relaxation and single point, in our DFT code, 5 runs (146 atoms): 130 to 327 s each on 8 vCPUs (AMD EPYC, Intel Xeon).", "HSE06 relaxation and single point, in our DFT code, 5 runs (146 atoms): 21 to 27 s each on one H100.", "the whole cell's rough r²SCAN force constants, by finite differences, in our DFT code, 8 runs (146 atoms): 141 to 186 s each on one H100.", "single points in r²SCAN, HSE06, DD-PBE0, HISS, with the search for lower states, in our DFT code, 2 runs (146 atoms): 51 to 59 s each on one H100."]}